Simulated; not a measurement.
{"formula": "Ca2MgGaN", "space_group": "P4/mmm", "property": "optical response and colour of a metal", "method": {"name": "r²SCAN", "program": "dft", "known_error": "In our tests on 21 metals, its reflectance near 633 nm missed the measured one by 4 percentage points in the median, but by 19 to 28 in copper, TiN and AuAl₂, and in an earlier test by 38 in VN."}, "notes": ["The spectrum is that of independent particles, without local fields or spin–orbit coupling. The free electrons' damping isn't calculated, but taken as 0.1 eV. The transitions between bands are smeared by 0.1 eV, and their lifetimes, which would smooth peaks and dips, are left out.", "A reflectance is a flat surface's at normal incidence, and the colour is that of its mirror reflection in daylight. They and ε are means over polarisations. The film is free-standing and has that mean ε, and the sunlight is AM1.5G. The sphere is far smaller than the wavelength, and a value for a range is a mean over photon energy. The dip is the lowest clear local minimum from 390 to 750 nm, and its place is only rough.", "These are the figures of the magnetic order that is given, and can change much with that order. The plasma energy and colour can be far off if the moments are false.", "The lowest plasmon is taken as the first energy at which ε₁ rises through zero with an ε₂ under 2, or under 5 if that zero is sharp. The strongest peak of energy loss can lie far higher."], "caution": "The crystal's structure or ground state is in some doubt; see the notes after the results.", "values": {"unscreened_plasma_energy_of_free_electrons_eV": 3.16, "least_unscreened_plasma_energy_over_polarisations_eV": 1.89, "polarisation_of_plasmon_and_onset": "across c", "lowest_plasmon_eV": 1.6, "interband_onset_eV": null, "width_of_clear_window_above_plasmon_eV": 0.0, "reflectance_percent": {"450 nm": 37, "550 nm": 29, "633 nm": 35, "650 nm": 35}, "permittivity_at_633_nm": {"ε1": 2.2, "ε2": 3.5}, "dip_in_reflectance": {"wavelength_nm": 520, "reflectance_percent": 26}, "interband_ε2": {"0.5 eV": 24, "0.75 eV": 18, "1 eV": 20, "1.25 eV": 15, "1.5 eV": 5.8, "2 eV": 3.4, "3 eV": 9.0, "5 eV": 3.9}, "colour_CIELAB": {"L*": 62, "a*": 10, "b*": -7, "C*": 12}, "sunlight_absorbed_by_an_opaque_piece_percent": 53, "daylight_through_a_10_nm_film_percent": 60, "width_of_hyperbolic_range_eV": 0.26, "absorption_of_a_small_sphere_in_water_um2_per_um3": {"400 to 700 nm": 20, "700 to 1350 nm": 15}, "mean_interband_ε2_from_800_to_2500_nm": 16}, "structure": {"cell": {"a": 4.931, "c": 4.172}, "sites": [["Ca", "2e", 0, 0.5, 0.5], ["Mg", "1a", 0, 0, 0], ["Ga", "1c", 0.5, 0.5, 0], ["N", "1b", 0, 0, 0.5]], "relaxed_in": "r²SCAN", "starting_structure": "a calculated one from the Alexandria database"}, "ground_state": {"method": "r²SCAN", "program": "dft", "energy_above_hull_meV_per_atom": 101, "magnetic_order": "antiferromagnetic"}, "notes_on_the_results": {"notes": ["The free electrons' plasma energy is 3.16 eV (3.6 across c and 1.9 along c). The plasmon is given for light polarised across c, where the crystal conducts best. With the transitions between bands, the lowest plasmon lies at 1.60 eV, where that polarisation's ε₁ rises through zero and ε₂, with the free electrons' part, is 2.8. With such a loss a zero counts only if its width is under a fifth of its energy, and this one's width is 0.29 eV, which depends on the assumed damping. By axis, the lowest plasmons are: 1.60 eV across c and 2.29 eV (a zero at 0.51 eV is too damped) along c.", "Up to 8 eV, the mean ε₂ of the transitions between bands has local peaks of 11 at 2.8 eV, 8.0 at 4.3 eV and 4.2 at 6.4 eV. For light polarised across c, the ε₂ of the transitions between bands is already over 1 at 0.3 eV, the lowest energy that is looked at, so no onset is given. It is over 1 at the plasmon, so no clear window, in which it would stay under 1, opens there.", "At 633 nm, by axis, ε is 5.3 + 3.7i across c and −4.0 + 3.0i along c. Depending on the polarisation, it reflects 21% across c and 61% along c, a contrast of 40 points.", "Between 0.5 and 5 eV, a small sphere of it in water absorbs with its most prominent peak at 2.00 eV, where its cross-section for each volume is 30 μm² per μm³ and ε is −3.3 + 2.9i for the polarisation that absorbs most. By 5 eV that cross-section has risen further, to 110. The sphere's plasmon needs ε₁ near −3.5 and a small ε₂.", "From 1.76 eV to 2.02 eV the crystal is hyperbolic: ε₁ is negative for one polarisation and positive for another, and in both larger in size than ε₂. The loss matters least at 1.93 eV, where ε is 5.0 + 3.6i across c and −4.5 + 3.1i along c. Its lower end is set by the positive ε₁, and just beyond it ε is 2.8 + 2.8i across c. Its upper end is set by the negative ε₁, and just beyond it ε is −2.9 + 2.9i along c.", "The remaining notes are on the crystal's structure and ground state.", "Only some starts reach its moments, and DFT often gives such a metal moments that the real one lacks, so this one's may not be real."]}, "run_times": {"this_property": ["r²SCAN single point with independent-particle optics (10 atoms, 400 k-points, 100-point k-mesh for the optics, 128 bands, k·p interpolation between the k-points, spin-polarised): 3.4 min on 4 vCPUs (Intel Xeon)."]}}